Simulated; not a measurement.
{"formula": "C11H11N3O2", "space_group": "Cc", "property": "band gap", "method": {"name": "HSE06, without phonons or spin–orbit coupling, but for the values that name the coupling", "program": "dft", "known_error": ""}, "notes": ["HSE06's band edges were sought on its k-mesh, at points where the ground state's bands lie at or near their edges, and where its own levels pointed to a narrower gap. So a place that symmetry doesn't fix is usually taken from those bands, and is only rough.", "Coordinates of k are in the reciprocal axes of the conventional cell."], "values": {"band_gap_eV": 3.96, "gap_type": "indirect", "valence_top_at": "zone-boundary point k = (1, 0, 0)", "conduction_bottom_at": "zone-boundary point k = (0.5, 0.5, 0)", "least_direct_gap_eV": 4.07, "least_direct_gap_at": "near k = (0.83, 0.39, 0)", "band_gap_with_spin_orbit_eV": 3.96}, "structure": {"cell": {"a": 22.472, "b": 5.511, "c": 8.043, "beta": 90.75}, "sites": [["C", "4a", 0, 0.0341, 0], ["C", "4a", 0.0055, 0.4142, 0.8487], ["C", "4a", 0.0567, 0.0735, 0.0635], ["C", "4a", 0.0613, 0.4534, 0.9158], ["C", "4a", 0.0883, 0.2852, 0.0239], ["C", "4a", 0.1467, 0.3446, 0.097], ["C", "4a", 0.1778, 0.1578, 0.2061], ["C", "4a", 0.236, 0.2519, 0.2791], ["C", "4a", 0.3102, 0.4471, 0.0894], ["C", "4a", 0.3473, 0.1255, 0.993], ["C", "4a", 0.4737, 0.2954, 0.3919], ["H", "4a", 0.0761, 0.062, 0.6458], ["H", "4a", 0.0852, 0.3815, 0.3877], ["H", "4a", 0.1487, 0.1092, 0.309], ["H", "4a", 0.1845, -0.0115, 0.1374], ["H", "4a", 0.2306, 0.4369, 0.3234], ["H", "4a", 0.2506, 0.1392, 0.3831], ["H", "4a", 0.2995, 0.3663, 0.6181], ["H", "4a", 0.3741, 0.0024, 0.9209], ["H", "4a", 0.3958, 0.4567, 0.3844], ["H", "4a", 0.4755, 0.3724, 0.0333], ["H", "4a", 0.4851, 0.0442, 0.764], ["O", "4a", 0.1701, 0.4569, 0.5739], ["O", "4a", 0.4194, 0.3237, 0.3264], ["N", "4a", 0.2837, 0.2563, 0.1588], ["N", "4a", 0.3071, 0.0478, 0.0988], ["N", "4a", 0.3506, 0.3703, 0.9825]], "relaxed_in": "r²SCAN+rVV10", "starting_structure": "a measured one from the Crystallography Open Database"}, "ground_state": {"method": "r²SCAN+rVV10", "program": "dft", "energy_above_hull_meV_per_atom": 219, "band_gap_eV": 3.18, "magnetic_order": "none"}, "notes_on_the_results": {"notes": ["Spin–orbit coupling doesn't change the gap in r²SCAN on this structure, and so is taken not to change HSE06's.", "The remaining notes are on the crystal's structure and ground state.", "Its volume ends 6% smaller than in the measured structure from which it began. The calculation leaves out thermal and zero-point expansion."]}, "run_times": {"this_property": ["HSE06 single point with band energies (54 atoms, 15 k-points, bands at 6 k-points): 43 s on 16 vCPUs (AMD EPYC).", "r²SCAN single point, 2 runs (54 atoms): 8 s (25 k-points) and 18 s (100 k-points) on 16 vCPUs (AMD EPYC).", "r²SCAN single point with band energies, 2 runs (54 atoms, 25 k-points): 19 s (bands at 40 k-points) and 25 s (bands at 74 k-points) on 16 vCPUs (AMD EPYC).", "r²SCAN+SOC single point with band energies (54 atoms, 25 k-points, with a search for the band edges over many further k-points): 98 s on 16 vCPUs (AMD EPYC).", "Together these used 56 vCPU-minutes.", "Of these, the runs added for a study of the band edges with spin–orbit coupling (methods run: r²SCAN, r²SCAN+SOC) used 45 vCPU-minutes.", "A calculation may also rest on runs that weren't added for it."]}}